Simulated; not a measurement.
{"formula": "CsRbCuAs", "space_group": "Ama2", "property": "Bader charges", "method": {"name": "r²SCAN+rVV10, with Bader's analysis of the density", "program": "our DFT code", "known_error": "In our tests on over 100 crystals, our DFT code's and VASP's mean charges of an element differed by 0.01 e in the median, and by about 0.3 e at most, in perchlorates, where our DFT code's match a calculation with all the electrons."}, "notes": ["A Bader charge is not an oxidation state: in a salt it's usually smaller, and in an alloy it also counts how the atoms share the space.", "Our own script averages the atoms' charges, and gives any maximum of the density on a bond between two like atoms of a non-metal or metalloid to those atoms.", "The remaining notes are on the crystal's structure and ground state.", "The gap in r²SCAN+rVV10 is typically 20 to 30% too narrow, by our tests."], "caution": "The crystal's structure or ground state is in some doubt; see the notes after the results.", "structure": {"cell": {"a": 6.253, "b": 7.598, "c": 10.819}, "sites": [["Cs", "4b", 0.25, 0.1535, 0], ["Rb", "4b", 0.25, 0.1544, 0.3341], ["Cu", "4a", 0, 0, 0.672], ["As", "4b", 0.25, 0.2249, 0.6649]], "relaxed_in": "r²SCAN+rVV10", "starting_structure": "a calculated one from the Open Quantum Materials Database"}, "values": {"mean_charges_e": {"Cs": 0.67, "Rb": 0.73, "Cu": -0.14, "As": -1.25}, "mean_basin_volumes_Å3": {"Cs": 36.9, "Rb": 29.4, "Cu": 23.8, "As": 38.4}}, "ground_state": {"method": "r²SCAN+rVV10", "program": "our DFT code", "energy_above_hull_meV_per_atom": 12, "magnetic_order": "none"}, "notes_on_the_results": {"notes": ["The remaining notes are on the crystal's structure and ground state.", "The crystal lies 12 meV per atom above another structure of this formula, one from OQMD in space group P2_1/m."]}, "run_times": {"this_property": ["Our DFT code, r²SCAN+rVV10 single point with Bader charges (8 atoms, 150 k-points): 52 s on 4 vCPUs (Intel Xeon)."]}}